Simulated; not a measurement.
{"formula": "Ba2RhPtBi4", "space_group": "Amm2", "property": "optical response and colour of a metal", "method": {"name": "r²SCAN+rVV10", "program": "dft", "known_error": "In our tests on 21 metals, its reflectance near 633 nm missed the measured one by 4 percentage points in the median, but by 19 to 28 in copper, TiN and AuAl₂, and in an earlier test by 38 in VN."}, "notes": ["The spectrum is that of independent particles, without local fields or spin–orbit coupling. The free electrons' damping isn't calculated, but taken as 0.1 eV. The transitions between bands are smeared by 0.1 eV, and their lifetimes, which would smooth peaks and dips, are left out.", "A reflectance is a flat surface's at normal incidence, and the colour is that of its mirror reflection in daylight. They and ε are means over polarisations. The film is free-standing and has that mean ε, and the sunlight is AM1.5G. The sphere is far smaller than the wavelength, and a value for a range is a mean over photon energy.", "The lowest plasmon is taken as the first energy at which ε₁ rises through zero with an ε₂ under 2, or under 5 if that zero is sharp. The strongest peak of energy loss can lie far higher. Over 8 eV ε₁ often grazes zero, so the plasmon can be many eV wide, and another zero could have counted. Its energy hasn't been tested against measurement."], "structure": {"cell": {"a": 5.061, "b": 4.946, "c": 19.171}, "sites": [["Ba", "2a", 0, 0, 0], ["Ba", "2b", 0.5, 0, 0.2157], ["Rh", "2a", 0, 0, 0.7978], ["Pt", "2b", 0.5, 0, 0.4234], ["Bi", "2a", 0, 0, 0.3588], ["Bi", "2a", 0, 0, 0.6591], ["Bi", "2b", 0.5, 0, 0.5647], ["Bi", "2b", 0.5, 0, 0.8557]], "relaxed_in": "r²SCAN+rVV10", "starting_structure": "a calculated one from the Open Quantum Materials Database"}, "values": {"unscreened_plasma_energy_of_free_electrons_eV": 3.15, "least_unscreened_plasma_energy_over_polarisations_eV": 2.04, "polarisation_of_plasmon_and_onset": "along b", "lowest_plasmon_eV": 11.4, "interband_onset_eV": null, "reflectance_percent": {"450 nm": 42, "550 nm": 45, "633 nm": 49, "650 nm": 50}, "permittivity_at_633_nm": {"ε1": -0.92, "ε2": 14}, "interband_ε2": {"0.5 eV": 45, "0.75 eV": 31, "1 eV": 27, "1.25 eV": 23, "1.5 eV": 18, "2 eV": 14, "3 eV": 9.5, "5 eV": 8.3}, "plasmonic_quality_−ε1/ε2_at_633_nm": 0.07, "colour_CIELAB": {"L*": 73, "a*": 1, "b*": 4, "C*": 4}, "sunlight_absorbed_by_an_opaque_piece_percent": 47, "daylight_through_a_10_nm_film_percent": 34, "width_of_hyperbolic_range_eV": 0.0, "absorption_of_a_small_sphere_in_water_um2_per_um3": {"400 to 700 nm": 20, "700 to 1350 nm": 7.5}, "mean_interband_ε2_from_800_to_2500_nm": 27}, "ground_state": {"method": "r²SCAN+rVV10", "program": "dft", "energy_above_hull_meV_per_atom": 0, "magnetic_order": "none"}, "notes_on_the_results": {"notes": ["The free electrons' plasma energy is 3.15 eV (3.1 along a, 4.0 along b and 2.0 along c). The plasmon is given for light polarised along b, where the crystal conducts best. That polarisation's ε₁ first rises through zero at 1.72 eV, but with an ε₂ of 8.8 that is too damped to count as a plasmon. The lowest zero that is sharp, or has little loss, is the plasmon at 11.40 eV.", "For light polarised along b, the ε₂ of the transitions between bands is already over 1 at 0.3 eV, the lowest energy that is looked at, so no onset is given. A clear window, in which it stays under 1 just above the plasmon, is looked for only where the plasmon lies under 5 eV.", "At 633 nm, by axis, ε is −5.0 + 13i along a, 1.4 + 8.9i along b and 0.83 + 20i along c. Depending on the polarisation, it reflects 56% along a, 37% along b and 53% along c, a contrast of 18 points by the unrounded values.", "The absorption of a small sphere of it in water has no strong, clear peak between 0.5 and 5 eV, but rises to 58 μm² per μm³ by 5 eV. The sphere's plasmon needs ε₁ near −3.5 and a small ε₂.", "From 0.46 eV to 3.67 eV, ε₁ is negative for one polarisation and positive for another, and that is the widest of several such stretches. But to count as hyperbolic it has to be larger in size than ε₂ in both, and no such range is 0.05 eV wide. Within that stretch it comes nearest at 0.96 eV, where ε is −7.2 + 40i along a, −15 + 19i along b and 13 + 28i along c."]}, "run_times": {"this_property": ["r²SCAN+rVV10 single point with independent-particle optics (8 atoms, 280 k-points, 140-point k-mesh for the optics, 144 bands, k·p interpolation between the k-points): 2.1 min on 4 vCPUs (AMD EPYC)."]}}